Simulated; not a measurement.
{"formula": "MnTa2NbS8", "space_group": "Pmm2", "property": "altermagnetism and spin splitting", "method": {"name": "r²SCAN+rVV10", "program": "dft", "known_error": "Its classing of a given order agreed with a second analysis for all 137 antiferromagnets in our tests, so it is as sure as the calculated order and structure."}, "notes": ["The values leave out spin–orbit coupling.", "The remaining notes are on the crystal's structure and ground state.", "Without a U, r²SCAN+rVV10 can turn an insulating sulfide or selenide with moments into a metal, as r²SCAN did GaV₄S₈ in our tests, though most such metals had no gap in HSE06 either.", "r²SCAN+rVV10 can give a metal moments that are too large, or that the real one lacks, and can choose the wrong order."], "caution": "The crystal's structure or ground state is in some doubt; see the notes after the results.", "values": {"is_altermagnet": false, "largest_spin_moment_within_a_sphere_μB": 2.52}, "structure": {"cell": {"a": 3.304, "b": 12.213, "c": 5.684}, "sites": [["Mn", "1a", 0, 0, 0], ["Ta", "1c", 0.5, 0, 0.5139], ["Ta", "1d", 0.5, 0.5, 0.8258], ["Nb", "1b", 0, 0.5, 0.3408], ["S", "2g", 0, 0.123, 0.3305], ["S", "2g", 0, 0.3737, 0.9999], ["S", "2h", 0.5, 0.12, 0.8547], ["S", "2h", 0.5, 0.3701, 0.5001]], "relaxed_in": "r²SCAN+rVV10", "starting_structure": "a calculated one, made by putting other elements into a structure from the Materials Project or the Crystallography Open Database and relaxing it with the learned potential PET-OMat"}, "ground_state": {"method": "r²SCAN+rVV10", "program": "dft", "energy_above_hull_meV_per_atom": 69, "magnetic_order": "antiferromagnetic", "kind_of_order_is_decided_in_this_method": false}, "notes_on_the_results": {"notes": ["In the calculated order, spins are opposed in all of the Mn–Mn pairs at 3.30 Å. The real crystal's pattern can be another.", "It isn't an altermagnet, since a translation takes one spin's atoms to the other's, which makes the two spins' bands the same at every k-point. None of the orders that were searched is one.", "The remaining notes are on the crystal's structure and ground state.", "The magnetic order is undecided, since the lowest states are too close to rank with confidence."]}}